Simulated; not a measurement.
{"formula": "Ba12Ag5In", "space_group": "Immm", "property": "orbital make-up of the electronic states", "method": {"name": "r²SCAN, with Löwdin's projections of the states", "program": "our DFT code", "known_error": "In our tests on 61 crystals, our DFT code and VASP agreed within 0.05 eV on a centre and 1 point on a share nine times in ten, but another choice of orbitals often changes a share by 10 to 60% of itself, and typically moves a centre by 0.1 eV, or by 0.3 for an early metal's d and 0.7 for a metal's p."}, "notes": ["Our DFT code projects the states on free atoms' orbitals, made orthogonal by Löwdin's method, and our own script averages over energy, so counts and shares are approximate.", "The remaining notes are on the crystal's structure and ground state.", "r²SCAN can give a metal moments that are too large, or that the real one lacks, and can choose the wrong order."], "caution": "Some of these results are doubtful; see the notes after them.", "structure": {"cell": {"a": 11.105, "b": 11.713, "c": 12.134}, "sites": [["Ba", "8l", 0, 0.1787, 0.2417], ["Ba", "8m", 0.3097, 0, 0.3381], ["Ba", "8n", 0.2785, 0.1734, 0], ["Ag", "2a", 0, 0, 0], ["Ag", "4g", 0, 0.3302, 0], ["Ag", "4j", 0.5, 0, 0.1173], ["In", "2c", 0.5, 0.5, 0]], "relaxed_in": "r²SCAN", "starting_structure": "a calculated one from the Alexandria database"}, "values": {"filled_shells": null, "shares_at_the_fermi_level_percent": null}, "ground_state": {"method": "r²SCAN", "program": "our DFT code", "energy_above_hull_meV_per_atom": 13, "magnetic_order": "ferromagnetic", "kind_of_order_is_decided_in_this_method": false}, "notes_on_the_results": {"notes": ["A run for this analysis departs from the ground state's: a moment differs by 0.50 μB. So one of the two isn't converged, or they are in different states. For that reason its figures, which follow, don't count as the crystal's values. Filled states per atom, of the shells that this analysis covers, with their centre, and in brackets their mean energies around the 10% and the 90% mark: Ba 5p, 6.0 electrons at −14.54 eV (−14.80 to −14.33); Ag 4d, 9.9 electrons at −4.94 eV (−5.28 to −4.54); In 5s, 1.7 electrons at −4.75 eV (−4.94 to −3.20); In 5p, 3.6 electrons at −0.68 eV (−1.84 to −0.19). Energies are from the Fermi level, and states are counted down to −12 eV, or −17 for Ba 5p, In 5s and In 5p. A shell may have gaps between its marks, and a little weight in a distant band can pull either one far out.", "A run for this analysis departs from the ground state's: a moment differs by 0.50 μB. So one of the two isn't converged, or they are in different states. For that reason its figures, which follow, don't count as the crystal's values. States at the Fermi level, per eV and per atom of each element: Ba 5d 0.778, Ag 4d 0.019, In 5s 0.007 and In 5p 0.532. So the states there are 76% Ba 5d, 1% Ag 4d, 4% In 5p and 19% in other orbitals. The d shell of Ba is wide enough to take in part of its neighbours' states, so its share can be too high. All the states, of both spins, per eV and atom: 0.680 at the Fermi level. Below it they average 1.042 over 0.3 eV and 0.737 over 1.5 eV, and above it 1.087 and 1.292. Within 1.5 eV of the Fermi level, and averaged over about 0.1 eV, that density is highest (1.70) at +1.35 eV. It is lowest (0.086) at the lower end of that range.", "The remaining notes are on the crystal's structure and ground state.", "The magnetic order is undecided, since no order with opposed spins was tried."]}, "run_times": {"this_property": ["Our DFT code, r²SCAN single point with density of states, 8 runs (18 atoms, 8×8×8 k-mesh for the density of states, spin-polarised): from 7.7 min (5×5×5 k-mesh) to 26 min (7×7×7 k-mesh) on 16 vCPUs (Intel Xeon), summing to 2.0 h.", "Of these, the runs added for the analysis of the shells (methods run: r²SCAN) used 17 vCPU-hours.", "Of these, the runs added for the analysis of the Fermi level (methods run: r²SCAN) used 15 vCPU-hours.", "A calculation may also rest on runs that weren't added for it."]}}